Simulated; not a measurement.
{"formula": "CuGa2AsTe2", "space_group": "I-4m2", "property": "point defect", "of": {"defect": "V on Cu's site"}, "method": {"name": "DD-RSH-CAM supercell at one k-point, with the atoms held where r²SCAN+rVV10 left them after a search in PBEsol, and corrected for its size", "program": "VASP 6.6.1, with our DFT code for the band gap and the permittivities, and pydefect 0.10.1 for the correction", "known_error": "Only four levels of V to Ni in semiconductors were checked, which were 0.5 eV from measured ones on average and up to 1.2."}, "notes": ["Those differ slightly, which adds to the error of any difference between the runs, and can by itself fail a check.", "Where V has a partly filled d or f shell, its levels are less sure, since its structures and spins come from semilocal functionals, and a hybrid too can misplace such a shell.", "Only the nearest neighbours are listed, so longer bonds may be left out.", "The remaining notes are on the crystal's structure and ground state.", "The ground state's two gaps alone don't show whether spin–orbit coupling has inverted the bands.", "r²SCAN+rVV10 puts Cu's and Ag's filled d levels too high, so such a compound's gap is typically 0.6 to 1.1 eV too narrow, and can close.", "With spin–orbit coupling a gap in r²SCAN+rVV10 is usually too narrow, unless the bands are inverted, so it needn't be nearer the real one than the gap without."], "caution": "Some of these results are doubtful; see the notes after them.", "values": {"host_band_gap_eV": 1.17, "stable_charges": [1, 0], "further_charges_may_be_stable": true, "transition_levels": [{"charges": "+1/0", "above_valence_band_eV": null, "below_conduction_band_eV": null}]}, "structure": {"cell": {"a": 4.141, "c": 17.755}, "sites": [["Cu", "2a", 0, 0, 0], ["Ga", "4e", 0, 0, 0.3266], ["As", "2c", 0, 0.5, 0.25], ["Te", "4f", 0, 0.5, 0.582]], "relaxed_in": "r²SCAN+rVV10", "starting_structure": "a calculated one, made by putting other elements into a structure from the Materials Project or the Crystallography Open Database and relaxing it with the learned potential PET-OMat"}, "ground_state": {"method": "r²SCAN+rVV10", "program": "our DFT code", "energy_above_hull_meV_per_atom": 17, "magnetic_order": "none"}, "notes_on_the_results": {"notes": ["Charges from +4 to −4 were calculated, in a supercell of 54 atoms whose images lie 12.4 Å apart. There, at one mean-value k-point, away from Γ, VASP relaxed 52 defect structures with PBEsol, and then, with r²SCAN+rVV10, the best at each charge that the defect held. A relaxation stops, often at its first step in the second functional, once it is predicted to gain under 4 meV more in the first or 8 meV in the second, and that gain is counted. One that runs out of steps may have up to 50 meV left. The size correction (after Kumagai and Oba) uses a static permittivity of 12.3 to 12.5 by axis, from our DFT code's perturbation theory with r²SCAN. That functional gives this crystal a direct gap of only 0.42 eV, so the permittivity is a rough one, from a coarse k-mesh that avoids the points of high symmetry.", "VASP then ran DD-RSH-CAM on four of the defect's structures and on the perfect cell, with the atoms held. Those are the states that were stable in r²SCAN or might become so, with any other spin that lay lowest in PBEsol but that neither of the two could hold, and the hybrid hasn't tested any other charge. The valence-band top is the perfect cell's highest level, moved by r²SCAN's step from its k-point to the true top, and the gap of 1.2 eV is DD-RSH-CAM's by our DFT code. These values leave out spin–orbit coupling, which narrows the ground state's gap by 0.15 eV. DD-RSH-CAM's share of exact exchange falls from 100% at short range to 8% at long range, which is the inverse of the crystal's electronic permittivity, and is half way between at 0.4 Å. In our tests DD-RSH-CAM gives Cu₂O its measured gap, but makes those of CuCl, CuBr and CuI 0.5 to 0.8 eV too wide.", "As the Fermi level rises through the gap, the defect's charge goes from +1 to 0. (+1/0) isn't settled: at a charge of 0, a further electron may well be held like the one before it, but this method can't show by how much. It isn't known whether the defect can turn negative.", "Counting from the valence-band top, the study from r²SCAN+rVV10's energies, in HSE06's gap of 0.9 eV, has (+1/0) not settled.", "At a charge of +1, with three unpaired electrons and 93% of the atoms' spin on one V, it has 4 Te at 2.65 to 2.69 Å, where Cu had 4 Te at 2.53 Å.", "These further numbers aren't settled. By DD-RSH-CAM's own states, at +2, +1, 0 and −1, (+1/0) lies 0.41 eV inside the conduction band."]}, "run_times": {"this_property": ["Our DFT code, r²SCAN DFPT permittivity and Born charges with their ground state (6 atoms, 243 k-points, 3,087-point k-mesh for the density and further k-points of its own for the field's response): 34 s on 16 vCPUs (AMD EPYC).", "Our DFT code, RPA@r²SCAN dielectric matrix at one q-point with its ground state (6 atoms, 9 k-points, 635 empty bands, 150 eV screening cutoff): 14 s on 16 vCPUs (AMD EPYC).", "Our DFT code, DD-RSH-CAM single point (6 atoms, 147 k-points): 67 s on 16 vCPUs (AMD EPYC).", "Our DFT code, DD-RSH-CAM's screened stand-in single point with band energies (6 atoms, 147 k-points, bands at 4 k-points): 2.1 min on 16 vCPUs (AMD EPYC).", "Our DFT code, r²SCAN single point, 2 runs (6 atoms): 8 s (64 k-points) and 9 s (243 k-points) on 4 vCPUs (AMD EPYC).", "Our DFT code, r²SCAN single point with band energies, 3 runs (6 atoms): from 9 s (147 k-points, bands at 4 k-points) to 16 s (144 k-points, bands at 87 k-points) on 4 vCPUs (AMD EPYC), summing to 38 s.", "Our DFT code, HSE06 single point with band energies (6 atoms, 147 k-points, bands at 4 k-points): 87 s on 16 vCPUs (AMD EPYC).", "Our DFT code, HSE06 single point (6 atoms, 147 k-points): 37 s on 16 vCPUs (AMD EPYC).", "Our DFT code, r²SCAN DFPT permittivity and Born charges with their ground state (6 atoms, 64 k-points): 4.2 min on 4 vCPUs (AMD EPYC).", "Our DFT code, r²SCAN DFPT Γ-point phonons with their ground state (6 atoms, 64 k-points): 18 min on 4 vCPUs (AMD EPYC).", "pydefect, finite-size charge corrections, 58 runs: 2 to 4 s each on 4 vCPUs, summing to 2.1 min.", "Its runs, timed or not, include those on the perfect crystal, and the semilocal search for the defect's structures."]}}